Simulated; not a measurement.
{"material": "TaSn₂ on Ge(110)", "family": "metallic compounds on silicon and germanium", "design": {"semiconductor": "Ge", "face": "(110)", "contact": "TaSn2"}, "name": "TaSn₂ on Ge(110)", "semiconductor": "Ge", "semiconductor_face": "(110)", "contact": "TaSn2", "contact_structure": "relaxed from COD 1527604", "contact_space_group": "Fddd", "spin": "none, so any magnetic order is left out", "terminating_element": null, "segregated_element": null, "method": "Periodic cells of alternating semiconductor and contact, each with two interfaces and its own orientation of the contact, which takes the strain. The learned potential PET-MAD chose each cell's endings and arrangement. Our DFT code then relaxed all but the semiconductor's middle in r²SCAN (PAW, 480 eV). A barrier joins r²SCAN's Fermi level to the bulk's HSE06 band edges through the electrostatic potential in that middle, with spin–orbit coupling in the valence edge. It and the interface energy are means of the cell's two interfaces. The interface energy is against the bulk semiconductor and the strained contact, whose strain energy is the learned potential's, at the chemical potentials given, which are in the middle of any range that is left free, and against the pure element for any added atoms. That with no reservoir has each cell at the potentials that favour it least, of those that the two crystals allow. A relaxation has settled once its forces are under 0.12 eV/Å and the next step promises under 0.03 eV, or once they are under 0.35 eV/Å and two steps have gained under 0.03 eV.", "check_against_measurements": {"summary": "This method failed its comparison with measurements on such contacts. Against published barriers of 12 compound contacts on Si and Ge, half of them sputtered nitrides and most with one reading, it was 0.30 eV off (root mean square). The difference between two contacts was 0.36 eV off, which is worse than the 0.26 eV of predicting none, and had the right sign in only 7 of 18 pairs that differ by 0.2 eV or more. Three of the nitrides, including the worst miss, had an amorphous layer at the interface, which the calculation lacks, but it fails without them too. SiGe and interface energies are unchecked. So these values are this method's, and aren't known to be a real contact's.", "properties": {}}, "known_limit": "In the comparison with measurements, six of the seven contacts on Ge whose electron barriers were calculated under 0.35 eV measure 0.49 to 0.60 eV. So a low calculated electron barrier on Ge, or a high one for holes, is probably not a real contact's.", "notes": ["every interface is clean and at 0 K; the search lets the outer 3 to 4 Å of each crystal mix, which for a reactive metal can take up most or all of the contact, as that may be only 11 Å thick", "the search is short and can miss the lowest arrangement, and the barriers have no image lowering or band bending", "the k-mesh is shifted to leave out the zone's centre, so states at a band's very edge aren't sampled; a negative barrier means that the Fermi level lies in the band, and its size is rough", "VASP supplied the band edges' small steps from the k-mesh to the true extrema, and the spin–orbit shift"], "caution": "Some of these results are doubtful; see the notes after them.", "electron_barrier_eV": 0.59, "hole_barrier_eV": 0.06, "hse06_band_gap_eV": 0.65, "interface_energy_J_per_m2": 0.8, "interface_energy_with_no_reservoir_J_per_m2": 0.83, "values_are": "means over the cells", "cells_without_a_result": 0, "barrier_standard_error_eV": 0.08, "barrier_standard_error_is": "from these cells' scatter", "chemical_potentials_against_the_elements_eV": {"Ge": 0.0, "Ta": -0.11, "Sn": -0.06}, "cells": [{"contact_face": "(001)", "contact_strains_percent": [2.2, 0.0], "area_angstrom2": 113.9, "formula": "Ge130Sn56Ta24", "electron_barrier_eV": 0.68, "hole_barrier_eV": -0.03, "interface_energy_J_per_m2": 0.76, "k_mesh": [6, 2, 1], "largest_force_eV_per_angstrom": 0.104, "relaxation_settled": true, "thickest_mixed_layer_angstrom": 0.0, "contact_atoms": 80, "contact_atoms_over_3.6_angstrom_from_the_semiconductors": 64, "structure_from_the_learned_potential": {"lattice_angstrom": [[0.0, 5.676, 0.0], [-20.067, 0.0, 0.0], [-8.542, -1.4, 43.017]], "species": ["Sn", "Sn", "Sn", "Sn", "Ta", "Ta", "Ta", "Ta", "Ta", "Ta", "Ta", "Ta", "Sn", "Sn", "Sn", "Sn", "Sn", "Sn", "Sn", "Sn", "Sn", "Sn", "Sn", "Sn", "Ge", "Ge", "Ge", "Ge", "Ge", "Ge", "Ge", "Ge", "Ge", "Ge", "Ge", "Ge", "Ge", "Ge", "Ge", "Ge", "Ge", "Ge", "Ge", "Ge", "Ge", "Ge", "Ge", "Ge", "Ge", "Ge", "Ge", "Ge", "Ge", "Ge", "Ge", "Ge", "Ge", "Ge", "Ge", "Ge", "Ge", "Ge", "Ge", "Ge", "Ge", "Ge", "Ge", "Ge", "Ge", "Ge", "Ge", "Ge", "Ge", "Ge", "Ge", "Ge", "Ge", "Ge", "Ge", "Ge", "Ge", "Ge", "Ge", "Ge", "Ge", "Ge", "Ge", "Ge", "Ge", "Ge", "Ge", "Ge", "Ge", "Ge", "Ge", "Ge", "Ge", "Ge", "Ge", "Ge", "Ge", "Ge", "Ge", "Ge", "Ge", "Ge", "Ge", "Ge", "Ge", "Ge", "Ge", "Ge", "Ge", "Ge", "Ge", "Ge", "Ge", "Ge", "Ge", "Ge", "Ge", "Ge", "Ge", "Ge", "Ge", "Ge", "Ge", "Ge", "Ge", "Ge", "Ge", "Ge", "Ge", "Ge", "Ge", "Ge", "Ge", "Ge", "Ge", "Ge", "Ge", "Ge", "Ge", "Ge", "Ge", "Ge", "Ge", "Ge", "Ge", "Ge", "Ge", "Ge", "Ge", "Ge", "Sn", "Sn", "Sn", "Sn", "Sn", "Sn", "Sn", "Sn", "Sn", "Sn", "Sn", "Sn", "Ta", "Ta", "Ta", "Ta", "Ta", "Ta", "Ta", "Ta", "Sn", "Sn", "Sn", "Sn", "Sn", "Sn", "Sn", "Sn", "Sn", "Sn", "Sn", "Sn", "Sn", "Sn", "Sn", "Sn", "Ta", "Ta", "Ta", "Ta", "Ta", "Ta", "Ta", "Ta", "Sn", "Sn", "Sn", "Sn", "Sn", "Sn", "Sn", "Sn", "Sn", "Sn", "Sn", "Sn"], "cartesian_positions_angstrom": [[-10.737, 3.354, -18.098], [-5.737, 0.536, -17.76], [-15.757, 0.656, -17.589], [-0.744, 3.467, -17.346], [-8.322, 4.713, -16.955], [-13.073, 2.072, -16.694], [-5.825, 3.396, -16.75], [-10.704, 0.549, -16.734], [-18.246, 4.936, -16.539], [-3.324, 1.977, -16.63], [-15.681, 3.456, -16.59], [-0.763, 0.627, -16.485], [-13.302, 4.928, -16.234], [-8.159, 1.824, -16.245], [-18.255, 2.132, -15.999], [-3.316, 4.796, -16.076], [-10.506, 3.61, -15.204], [-6.851, 5.031, -14.506], [-16.308, 5.149, -14.314], [-5.339, 1.804, -14.375], [-14.714, 1.866, -14.319], [-2.098, 1.585, -14.118], [-19.526, 5.555, -14.032], [-11.621, 0.888, -13.999], [-3.889, 4.583, -12.294], [-10.19, 2.87, -12.322], [-18.164, 2.445, -12.229], [-12.12, 4.471, -12.143], [-7.963, 4.175, -12.198], [-14.112, 2.954, -11.989], [-5.792, 2.955, -11.999], [-2.052, 2.972, -11.89], [-16.274, 4.082, -11.913], [-19.952, 4.103, -11.875], [-8.014, 0.022, -10.195], [-10.032, 1.494, -10.169], [-14.058, 1.41, -10.061], [-3.98, 5.651, -10.067], [-5.958, 1.416, -10.078], [-16.105, 5.66, -10.028], [-18.085, 1.405, -10.01], [-12.021, 0.035, -10.031], [-1.999, 1.404, -9.992], [-20.053, 5.646, -9.965], [-8.026, 4.308, -8.1], [-10.007, 2.83, -8.075], [-6.037, 2.831, -8.054], [-14.046, 2.827, -8.041], [-12.025, 4.254, -8.041], [-4.023, 4.254, -8.04], [-18.056, 2.84, -8.021], [-2.017, 2.832, -8.007], [-16.045, 4.259, -8.019], [-0.008, 4.235, -7.986], [-14.047, 1.419, -6.02], [-10.033, 1.419, -6.02], [-6.02, 1.419, -6.02], [-2.007, 1.419, -6.02], [-18.06, 1.419, -6.02], [-12.04, 0.0, -6.02], [-8.027, 0.0, -6.02], [-4.013, 0.0, -6.02], [0.0, 0.0, -6.02], [-16.053, 0.0, -6.02], [-12.04, 4.257, -4.013], [-8.027, 4.257, -4.013], [-4.013, 4.257, -4.013], [0.0, 4.257, -4.013], [-16.053, 4.257, -4.013], [-10.033, 2.838, -4.013], [-6.02, 2.838, -4.013], [-2.007, 2.838, -4.013], [-18.06, 2.838, -4.013], [-14.047, 2.838, -4.013], [-10.033, 1.419, -2.007], [-6.02, 1.419, -2.007], [-2.007, 1.419, -2.007], [-18.06, 1.419, -2.007], [-14.047, 1.419, -2.007], [-8.027, 0.0, -2.007], [-4.013, 0.0, -2.007], [0.0, 0.0, -2.007], [-16.053, 0.0, -2.007], [-12.04, 0.0, -2.007], [-8.027, 4.257, 0.0], [-4.013, 4.257, 0.0], [0.0, 4.257, 0.0], [-16.053, 4.257, 0.0], [-12.04, 4.257, 0.0], [-6.02, 2.838, 0.0], [-2.007, 2.838, 0.0], [-18.06, 2.838, 0.0], [-14.047, 2.838, 0.0], [-10.033, 2.838, 0.0], [-6.02, 1.419, 2.007], [-2.007, 1.419, 2.007], [-18.06, 1.419, 2.007], [-14.047, 1.419, 2.007], [-10.033, 1.419, 2.007], [-4.013, 0.0, 2.007], [0.0, 0.0, 2.007], [-16.053, 0.0, 2.007], [-12.04, 0.0, 2.007], [-8.027, 0.0, 2.007], [-4.013, 4.257, 4.013], [0.0, 4.257, 4.013], [-16.053, 4.257, 4.013], [-12.04, 4.257, 4.013], [-8.027, 4.257, 4.013], [-2.007, 2.838, 4.013], [-18.06, 2.838, 4.013], [-14.047, 2.838, 4.013], [-10.033, 2.838, 4.013], [-6.02, 2.838, 4.013], [-2.007, 1.419, 6.02], [-18.06, 1.419, 6.02], [-14.047, 1.419, 6.02], [-10.033, 1.419, 6.02], [-6.02, 1.419, 6.02], [0.0, 0.0, 6.02], [-16.053, 0.0, 6.02], [-12.04, 0.0, 6.02], [-8.027, 0.0, 6.02], [-4.013, 0.0, 6.02], [-16.062, 4.229, 7.982], [-12.033, 4.258, 8.026], [-18.073, 2.833, 8.002], [-0.01, 4.258, 8.043], [-14.041, 2.838, 8.023], [-8.02, 4.251, 8.041], [-10.039, 2.817, 8.052], [-2.026, 2.837, 8.045], [-6.001, 2.832, 8.073], [-4.019, 4.308, 8.093], [-16.045, 5.633, 9.963], [-18.045, 1.412, 9.986], [-8.014, 0.029, 10.033], [-12.1, 5.636, 10.056], [-14.078, 1.386, 10.002], [-1.954, 1.418, 10.059], [-10.056, 1.396, 10.08], [-20.034, 5.665, 10.069], [-6.03, 1.494, 10.165], [-4.013, 0.025, 10.18], [-15.95, 4.139, 11.912], [-12.252, 4.059, 11.963], [-18.104, 2.99, 11.876], [-1.791, 2.962, 11.967], [-10.089, 2.935, 12.019], [-8.104, 4.462, 12.145], [-3.963, 4.173, 12.171], [-14.187, 2.449, 12.206], [-6.177, 2.86, 12.32], [-19.954, 4.582, 12.29], [-7.613, 0.884, 14.013], [-15.378, 5.744, 13.96], [-18.126, 1.585, 14.081], [-1.338, 1.8, 14.326], [-10.69, 1.88, 14.374], [-12.262, 5.156, 14.357], [-2.857, 5.038, 14.465], [-6.555, 3.606, 15.236], [-14.214, 2.154, 16.099], [-19.366, 4.798, 15.936], [-4.166, 1.832, 16.197], [-9.303, 4.962, 16.286], [-16.784, 0.644, 16.446], [-6.721, 0.578, 16.756], [-11.66, 3.479, 16.654], [-14.214, 4.962, 16.557], [-19.379, 1.984, 16.563], [-1.831, 3.406, 16.683], [-9.078, 2.105, 16.767], [-4.341, 4.73, 16.911], [-16.804, 3.493, 17.302], [-11.738, 0.678, 17.674], [-1.726, 0.541, 17.682], [-6.721, 3.382, 18.13], [-13.398, 3.504, 19.035], [-8.38, 0.604, 19.222], [-3.396, 3.396, 19.215], [-18.434, 0.613, 18.929], [-10.061, 3.416, 19.193], [-5.076, 0.587, 19.251], [-0.053, 3.446, 19.006], [-15.095, 0.58, 18.964], [-16.726, 3.452, 20.442], [-11.725, 0.621, 20.67], [-6.76, 3.445, 21.011], [-1.755, 0.584, 20.675], [-14.249, 2.021, 21.348], [-9.269, 4.882, 21.592], [-4.231, 2.011, 21.593], [-19.272, 4.853, 21.328], [-11.757, 3.456, 21.572], [-6.755, 0.613, 21.716], [-1.718, 3.432, 21.549], [-16.754, 0.593, 21.355], [-14.279, 4.856, 22.24], [-9.295, 2.032, 22.521], [-4.201, 4.861, 22.446], [-19.237, 2.022, 22.027], [-12.617, 2.009, 23.895], [-7.623, 4.883, 24.079], [-2.532, 1.973, 23.927], [-17.586, 4.827, 23.731], [-15.923, 1.984, 23.724], [-10.94, 4.919, 23.985], [-5.922, 2.066, 24.062], [-0.833, 4.839, 23.866]]}, "structure_relaxed_in_r2scan": {"lattice_angstrom": [[0.0, 5.676, 0.0], [-20.067, 0.0, 0.0], [-8.537, -1.41, 42.978]], "species": ["Sn", "Sn", "Sn", "Sn", "Ta", "Ta", "Ta", "Ta", "Ta", "Ta", "Ta", "Ta", "Sn", "Sn", "Sn", "Sn", "Sn", "Sn", "Sn", "Sn", "Sn", "Sn", "Sn", "Sn", "Ge", "Ge", "Ge", "Ge", "Ge", "Ge", "Ge", "Ge", "Ge", "Ge", "Ge", "Ge", "Ge", "Ge", "Ge", "Ge", "Ge", "Ge", "Ge", "Ge", "Ge", "Ge", "Ge", "Ge", "Ge", "Ge", "Ge", "Ge", "Ge", "Ge", "Ge", "Ge", "Ge", "Ge", "Ge", "Ge", "Ge", "Ge", "Ge", "Ge", "Ge", "Ge", "Ge", "Ge", "Ge", "Ge", "Ge", "Ge", "Ge", "Ge", "Ge", "Ge", "Ge", "Ge", "Ge", "Ge", "Ge", "Ge", "Ge", "Ge", "Ge", "Ge", "Ge", "Ge", "Ge", "Ge", "Ge", "Ge", "Ge", "Ge", "Ge", "Ge", "Ge", "Ge", "Ge", "Ge", "Ge", "Ge", "Ge", "Ge", "Ge", "Ge", "Ge", "Ge", "Ge", "Ge", "Ge", "Ge", "Ge", "Ge", "Ge", "Ge", "Ge", "Ge", "Ge", "Ge", "Ge", "Ge", "Ge", "Ge", "Ge", "Ge", "Ge", "Ge", "Ge", "Ge", "Ge", "Ge", "Ge", "Ge", "Ge", "Ge", "Ge", "Ge", "Ge", "Ge", "Ge", "Ge", "Ge", "Ge", "Ge", "Ge", "Ge", "Ge", "Ge", "Ge", "Ge", "Ge", "Ge", "Ge", "Sn", "Sn", "Sn", "Sn", "Sn", "Sn", "Sn", "Sn", "Sn", "Sn", "Sn", "Sn", "Ta", "Ta", "Ta", "Ta", "Ta", "Ta", "Ta", "Ta", "Sn", "Sn", "Sn", "Sn", "Sn", "Sn", "Sn", "Sn", "Sn", "Sn", "Sn", "Sn", "Sn", "Sn", "Sn", "Sn", "Ta", "Ta", "Ta", "Ta", "Ta", "Ta", "Ta", "Ta", "Sn", "Sn", "Sn", "Sn", "Sn", "Sn", "Sn", "Sn", "Sn", "Sn", "Sn", "Sn"], "cartesian_positions_angstrom": [[-10.78, 3.391, -18.051], [-5.762, 0.532, -17.738], [-15.777, 0.679, -17.57], [-0.726, 3.466, -17.343], [-8.346, 4.713, -16.938], [-13.05, 2.092, -16.663], [-5.848, 3.393, -16.718], [-10.699, 0.561, -16.712], [-18.24, 4.944, -16.501], [-3.333, 1.967, -16.61], [-15.684, 3.48, -16.576], [-0.76, 0.628, -16.504], [-13.336, 4.968, -16.164], [-8.152, 1.823, -16.156], [-18.257, 2.14, -15.857], [-3.309, 4.787, -16.014], [-10.638, 3.591, -15.182], [-6.799, 5.026, -14.501], [-16.265, 5.156, -14.294], [-5.338, 1.805, -14.347], [-14.703, 1.872, -14.307], [-2.111, 1.498, -14.064], [-19.554, 5.567, -13.986], [-11.551, 0.893, -13.916], [-3.87, 4.614, -12.286], [-10.205, 2.842, -12.273], [-18.157, 2.43, -12.232], [-12.116, 4.452, -12.129], [-7.958, 4.151, -12.22], [-14.116, 2.966, -11.976], [-5.775, 2.964, -11.988], [-2.061, 2.974, -11.877], [-16.285, 4.085, -11.897], [-19.942, 4.085, -11.84], [-8.005, 0.005, -10.199], [-10.027, 1.462, -10.13], [-14.066, 1.412, -10.055], [-3.967, 5.663, -10.054], [-5.95, 1.416, -10.068], [-16.112, 5.657, -10.01], [-18.089, 1.397, -10.003], [-12.038, 0.033, -10.028], [-1.989, 1.417, -9.973], [-20.055, 5.642, -9.944], [-8.022, 4.302, -8.095], [-10.006, 2.844, -8.068], [-6.035, 2.838, -8.05], [-14.052, 2.831, -8.037], [-12.032, 4.249, -8.038], [-4.015, 4.248, -8.038], [-18.06, 2.845, -8.02], [-2.008, 2.84, -7.992], [-16.048, 4.25, -8.01], [-0.008, 4.229, -7.972], [-14.047, 1.419, -6.02], [-10.033, 1.419, -6.02], [-6.02, 1.419, -6.02], [-2.007, 1.419, -6.02], [-18.06, 1.419, -6.02], [-12.04, 0.0, -6.02], [-8.027, 0.0, -6.02], [-4.013, 0.0, -6.02], [0.0, 0.0, -6.02], [-16.053, 0.0, -6.02], [-12.04, 4.257, -4.013], [-8.027, 4.257, -4.013], [-4.013, 4.257, -4.013], [0.0, 4.257, -4.013], [-16.053, 4.257, -4.013], [-10.033, 2.838, -4.013], [-6.02, 2.838, -4.013], [-2.007, 2.838, -4.013], [-18.06, 2.838, -4.013], [-14.047, 2.838, -4.013], [-10.033, 1.419, -2.007], [-6.02, 1.419, -2.007], [-2.007, 1.419, -2.007], [-18.06, 1.419, -2.007], [-14.047, 1.419, -2.007], [-8.027, 0.0, -2.007], [-4.013, 0.0, -2.007], [0.0, 0.0, -2.007], [-16.053, 0.0, -2.007], [-12.04, 0.0, -2.007], [-8.027, 4.257, 0.0], [-4.013, 4.257, 0.0], [0.0, 4.257, 0.0], [-16.053, 4.257, 0.0], [-12.04, 4.257, 0.0], [-6.02, 2.838, 0.0], [-2.007, 2.838, 0.0], [-18.06, 2.838, 0.0], [-14.047, 2.838, 0.0], [-10.033, 2.838, 0.0], [-6.02, 1.419, 2.007], [-2.007, 1.419, 2.007], [-18.06, 1.419, 2.007], [-14.047, 1.419, 2.007], [-10.033, 1.419, 2.007], [-4.013, 0.0, 2.007], [0.0, 0.0, 2.007], [-16.053, 0.0, 2.007], [-12.04, 0.0, 2.007], [-8.027, 0.0, 2.007], [-4.013, 4.257, 4.013], [0.0, 4.257, 4.013], [-16.053, 4.257, 4.013], [-12.04, 4.257, 4.013], [-8.027, 4.257, 4.013], [-2.007, 2.838, 4.013], [-18.06, 2.838, 4.013], [-14.047, 2.838, 4.013], [-10.033, 2.838, 4.013], [-6.02, 2.838, 4.013], [-2.007, 1.419, 6.02], [-18.06, 1.419, 6.02], [-14.047, 1.419, 6.02], [-10.033, 1.419, 6.02], [-6.02, 1.419, 6.02], [0.0, 0.0, 6.02], [-16.053, 0.0, 6.02], [-12.04, 0.0, 6.02], [-8.027, 0.0, 6.02], [-4.013, 0.0, 6.02], [-16.062, 4.226, 7.97], [-12.035, 4.252, 8.019], [-18.063, 2.842, 7.988], [-0.003, 4.252, 8.041], [-14.044, 2.845, 8.019], [-8.027, 4.246, 8.04], [-10.046, 2.824, 8.046], [-2.025, 2.842, 8.043], [-6.0, 2.843, 8.068], [-4.016, 4.299, 8.09], [-16.041, 5.632, 9.945], [-18.033, 1.422, 9.968], [-8.034, 0.03, 10.031], [-12.107, 5.638, 10.038], [-14.078, 1.387, 9.995], [-1.946, 1.416, 10.055], [-10.064, 1.404, 10.073], [-20.019, 5.677, 10.055], [-6.026, 1.463, 10.133], [-4.004, 0.006, 10.187], [-15.937, 4.128, 11.886], [-12.264, 4.073, 11.952], [-18.111, 2.994, 11.858], [-1.772, 2.97, 11.962], [-10.098, 2.947, 12.01], [-8.104, 4.448, 12.132], [-3.96, 4.15, 12.197], [-14.177, 2.434, 12.209], [-6.194, 2.838, 12.278], [-19.936, 4.609, 12.281], [-7.548, 0.889, 13.945], [-15.401, 5.731, 13.932], [-18.116, 1.538, 14.044], [-1.334, 1.801, 14.304], [-10.68, 1.883, 14.363], [-12.23, 5.162, 14.349], [-2.814, 5.037, 14.467], [-6.671, 3.613, 15.198], [-14.22, 2.157, 16.007], [-19.36, 4.799, 15.856], [-4.162, 1.841, 16.129], [-9.326, 4.992, 16.245], [-16.786, 0.641, 16.473], [-6.707, 0.587, 16.755], [-11.668, 3.499, 16.648], [-14.214, 4.972, 16.538], [-19.386, 1.989, 16.542], [-1.843, 3.404, 16.661], [-9.062, 2.12, 16.731], [-4.358, 4.733, 16.902], [-16.798, 3.49, 17.275], [-11.744, 0.691, 17.672], [-1.734, 0.541, 17.654], [-6.769, 3.421, 18.072], [-13.413, 3.509, 19.032], [-8.398, 0.64, 19.213], [-3.413, 3.424, 19.218], [-18.445, 0.629, 18.922], [-10.056, 3.424, 19.172], [-5.077, 0.581, 19.253], [-0.05, 3.421, 18.988], [-15.074, 0.583, 18.956], [-16.729, 3.442, 20.392], [-11.708, 0.619, 20.605], [-6.753, 3.464, 20.926], [-1.762, 0.596, 20.626], [-14.248, 2.026, 21.335], [-9.262, 4.892, 21.574], [-4.231, 2.018, 21.577], [-19.258, 4.852, 21.291], [-11.752, 3.45, 21.572], [-6.757, 0.626, 21.714], [-1.705, 3.445, 21.53], [-16.75, 0.593, 21.346], [-14.28, 4.868, 22.28], [-9.283, 2.042, 22.548], [-4.183, 4.872, 22.488], [-19.237, 2.018, 22.069], [-12.608, 1.98, 23.877], [-7.599, 4.888, 24.068], [-2.522, 1.976, 23.914], [-17.588, 4.832, 23.714], [-15.928, 1.986, 23.708], [-10.959, 4.91, 23.96], [-5.925, 2.078, 24.046], [-0.855, 4.866, 23.843]]}}, {"contact_face": "(001)", "contact_strains_percent": [2.1, 0.1], "area_angstrom2": 113.9, "formula": "Ge130Sn56Ta24", "electron_barrier_eV": 0.67, "hole_barrier_eV": -0.02, "interface_energy_J_per_m2": 0.77, "k_mesh": [6, 2, 1], "largest_force_eV_per_angstrom": 0.087, "relaxation_settled": true, "thickest_mixed_layer_angstrom": 0.0, "contact_atoms": 80, "contact_atoms_over_3.6_angstrom_from_the_semiconductors": 62, "structure_from_the_learned_potential": {"lattice_angstrom": [[0.0, 5.676, 0.0], [-20.067, 0.0, 0.0], [7.03, 0.006, 43.012]], "species": ["Sn", "Sn", "Sn", "Sn", "Ta", "Ta", "Ta", "Ta", "Ta", "Ta", "Ta", "Ta", "Sn", "Sn", "Sn", "Sn", "Sn", "Sn", "Sn", "Sn", "Sn", "Sn", "Sn", "Sn", "Ge", "Ge", "Ge", "Ge", "Ge", "Ge", "Ge", "Ge", "Ge", "Ge", "Ge", "Ge", "Ge", "Ge", "Ge", "Ge", "Ge", "Ge", "Ge", "Ge", "Ge", "Ge", "Ge", "Ge", "Ge", "Ge", "Ge", "Ge", "Ge", "Ge", "Ge", "Ge", "Ge", "Ge", "Ge", "Ge", "Ge", "Ge", "Ge", "Ge", "Ge", "Ge", "Ge", "Ge", "Ge", "Ge", "Ge", "Ge", "Ge", "Ge", "Ge", "Ge", "Ge", "Ge", "Ge", "Ge", "Ge", "Ge", "Ge", "Ge", "Ge", "Ge", "Ge", "Ge", "Ge", "Ge", "Ge", "Ge", "Ge", "Ge", "Ge", "Ge", "Ge", "Ge", "Ge", "Ge", "Ge", "Ge", "Ge", "Ge", "Ge", "Ge", "Ge", "Ge", "Ge", "Ge", "Ge", "Ge", "Ge", "Ge", "Ge", "Ge", "Ge", "Ge", "Ge", "Ge", "Ge", "Ge", "Ge", "Ge", "Ge", "Ge", "Ge", "Ge", "Ge", "Ge", "Ge", "Ge", "Ge", "Ge", "Ge", "Ge", "Ge", "Ge", "Ge", "Ge", "Ge", "Ge", "Ge", "Ge", "Ge", "Ge", "Ge", "Ge", "Ge", "Ge", "Ge", "Ge", "Ge", "Ge", "Sn", "Sn", "Sn", "Sn", "Sn", "Sn", "Sn", "Sn", "Sn", "Sn", "Sn", "Sn", "Ta", "Ta", "Ta", "Ta", "Ta", "Ta", "Ta", "Ta", "Sn", "Sn", "Sn", "Sn", "Sn", "Sn", "Sn", "Sn", "Sn", "Sn", "Sn", "Sn", "Sn", "Sn", "Sn", "Sn", "Ta", "Ta", "Ta", "Ta", "Ta", "Ta", "Ta", "Ta", "Sn", "Sn", "Sn", "Sn", "Sn", "Sn", "Sn", "Sn", "Sn", "Sn", "Sn", "Sn"], "cartesian_positions_angstrom": [[-13.312, 3.343, -18.043], [-18.302, 0.505, -17.739], [-8.245, 0.659, -17.581], [-3.22, 3.438, -17.396], [-15.726, 4.694, -16.858], [-18.229, 3.363, -16.777], [-13.339, 0.533, -16.76], [-8.341, 3.451, -16.629], [-3.203, 0.602, -16.59], [-0.654, 1.948, -16.607], [-10.999, 2.082, -16.576], [-5.775, 4.908, -16.517], [-10.702, 4.942, -16.179], [-15.881, 1.809, -16.198], [-0.662, 4.768, -16.097], [-5.762, 2.103, -15.986], [-13.512, 3.634, -15.16], [-17.213, 5.02, -14.474], [-7.694, 5.141, -14.311], [-18.746, 1.768, -14.366], [-9.289, 1.856, -14.298], [-1.928, 1.599, -14.146], [-4.403, 5.404, -14.104], [-12.425, 0.903, -13.989], [-0.116, 4.56, -12.293], [-13.889, 2.862, -12.314], [-5.945, 2.464, -12.24], [-16.117, 4.158, -12.17], [-11.953, 4.468, -12.141], [-9.951, 2.966, -11.989], [-18.286, 2.932, -11.995], [-7.798, 4.106, -11.891], [-1.959, 2.951, -11.889], [-4.124, 4.082, -11.855], [-16.061, 0.017, -10.183], [-14.041, 1.491, -10.161], [-0.029, 5.633, -10.066], [-10.017, 1.424, -10.057], [-18.121, 1.402, -10.07], [-5.993, 1.424, -10.015], [-7.972, 5.682, -10.014], [-12.049, 0.037, -10.028], [-2.006, 1.391, -9.991], [-4.029, 5.656, -9.969], [-16.051, 4.305, -8.094], [-14.068, 2.832, -8.071], [-18.04, 2.825, -8.053], [-10.03, 2.832, -8.035], [-12.051, 4.256, -8.04], [0.012, 4.245, -8.036], [-6.02, 2.844, -8.019], [-1.996, 2.827, -8.01], [-8.029, 4.262, -8.019], [-4.002, 4.238, -7.991], [-14.047, 1.419, -6.02], [-10.033, 1.419, -6.02], [-6.02, 1.419, -6.02], [-2.007, 1.419, -6.02], [-18.06, 1.419, -6.02], [-12.04, 0.0, -6.02], [-8.027, 0.0, -6.02], [-4.013, 0.0, -6.02], [0.0, 0.0, -6.02], [-16.053, 0.0, -6.02], [-12.04, 4.257, -4.013], [-8.027, 4.257, -4.013], [-4.013, 4.257, -4.013], [0.0, 4.257, -4.013], [-16.053, 4.257, -4.013], [-10.033, 2.838, -4.013], [-6.02, 2.838, -4.013], [-2.007, 2.838, -4.013], [-18.06, 2.838, -4.013], [-14.047, 2.838, -4.013], [-10.033, 1.419, -2.007], [-6.02, 1.419, -2.007], [-2.007, 1.419, -2.007], [-18.06, 1.419, -2.007], [-14.047, 1.419, -2.007], [-8.027, 0.0, -2.007], [-4.013, 0.0, -2.007], [0.0, 0.0, -2.007], [-16.053, 0.0, -2.007], [-12.04, 0.0, -2.007], [-8.027, 4.257, 0.0], [-4.013, 4.257, 0.0], [0.0, 4.257, 0.0], [-16.053, 4.257, 0.0], [-12.04, 4.257, 0.0], [-6.02, 2.838, 0.0], [-2.007, 2.838, 0.0], [-18.06, 2.838, 0.0], [-14.047, 2.838, 0.0], [-10.033, 2.838, 0.0], [-6.02, 1.419, 2.007], [-2.007, 1.419, 2.007], [-18.06, 1.419, 2.007], [-14.047, 1.419, 2.007], [-10.033, 1.419, 2.007], [-4.013, 0.0, 2.007], [0.0, 0.0, 2.007], [-16.053, 0.0, 2.007], [-12.04, 0.0, 2.007], [-8.027, 0.0, 2.007], [-4.013, 4.257, 4.013], [0.0, 4.257, 4.013], [-16.053, 4.257, 4.013], [-12.04, 4.257, 4.013], [-8.027, 4.257, 4.013], [-2.007, 2.838, 4.013], [-18.06, 2.838, 4.013], [-14.047, 2.838, 4.013], [-10.033, 2.838, 4.013], [-6.02, 2.838, 4.013], [-2.007, 1.419, 6.02], [-18.06, 1.419, 6.02], [-14.047, 1.419, 6.02], [-10.033, 1.419, 6.02], [-6.02, 1.419, 6.02], [0.0, 0.0, 6.02], [-16.053, 0.0, 6.02], [-12.04, 0.0, 6.02], [-8.027, 0.0, 6.02], [-4.013, 0.0, 6.02], [-12.037, 4.238, 7.992], [-16.06, 4.262, 8.025], [-10.029, 2.831, 8.004], [-8.019, 4.246, 8.036], [-14.053, 2.84, 8.025], [-0.007, 4.255, 8.043], [-18.057, 2.825, 8.045], [-6.003, 2.83, 8.045], [-2.024, 2.832, 8.071], [-4.008, 4.302, 8.088], [-12.064, 5.652, 9.974], [-10.044, 1.394, 9.978], [-16.0, 5.665, 10.037], [-20.072, 0.029, 10.038], [-14.028, 1.418, 10.025], [-6.08, 1.398, 10.051], [-18.04, 1.415, 10.074], [-8.064, 5.641, 10.064], [-1.995, 1.487, 10.159], [-4.015, 0.018, 10.169], [-12.168, 4.082, 11.865], [-10.0, 2.959, 11.869], [-15.83, 4.094, 11.929], [-6.245, 2.94, 11.961], [-17.985, 2.953, 12.017], [-19.982, 4.462, 12.157], [-4.067, 4.145, 12.138], [-13.969, 2.446, 12.255], [-1.849, 2.849, 12.316], [-8.15, 4.556, 12.288], [-0.353, 0.907, 14.028], [-9.975, 1.57, 14.094], [-12.51, 5.454, 14.084], [-17.318, 1.87, 14.351], [-6.684, 1.759, 14.312], [-15.749, 5.143, 14.353], [-5.148, 5.021, 14.43], [-1.39, 3.64, 15.182], [-13.822, 2.11, 16.029], [-8.682, 4.761, 15.97], [-3.798, 1.801, 16.145], [-18.708, 4.953, 16.262], [-13.829, 4.919, 16.546], [-18.976, 2.094, 16.67], [-8.68, 1.942, 16.522], [-11.263, 0.604, 16.555], [-16.367, 3.458, 16.698], [-1.248, 0.549, 16.794], [-6.156, 3.356, 16.703], [-3.628, 4.694, 16.8], [-11.256, 3.442, 17.33], [-16.279, 0.664, 17.678], [-6.244, 0.495, 17.64], [-1.233, 3.362, 18.075], [-12.938, 0.587, 19.012], [-7.942, 3.381, 18.983], [-2.898, 0.544, 19.185], [-17.958, 3.416, 19.172], [-14.649, 3.478, 19.058], [-9.644, 0.57, 18.968], [-4.556, 3.328, 19.147], [-19.639, 0.6, 19.187], [-16.301, 0.596, 20.697], [-11.307, 3.404, 20.548], [-6.248, 0.546, 20.632], [-1.223, 3.417, 20.946], [-13.791, 2.002, 21.416], [-8.797, 4.801, 21.326], [-3.747, 1.97, 21.523], [-18.777, 4.862, 21.565], [-13.793, 4.844, 21.521], [-8.799, 1.956, 21.413], [-3.753, 4.817, 21.603], [-18.779, 2.019, 21.659], [-16.264, 3.432, 22.42], [-11.284, 0.557, 22.246], [-6.296, 3.387, 22.096], [-1.235, 0.585, 22.438], [-14.629, 0.607, 23.929], [-9.648, 3.347, 23.762], [-4.64, 0.573, 23.921], [-19.61, 3.468, 24.038], [-12.925, 3.378, 23.878], [-7.976, 0.55, 23.792], [-2.944, 3.402, 23.98], [-17.913, 0.594, 24.024]]}, "structure_relaxed_in_r2scan": {"lattice_angstrom": [[0.0, 5.676, 0.0], [-20.067, 0.0, 0.0], [6.992, -0.015, 42.899]], "species": ["Sn", "Sn", "Sn", "Sn", "Ta", "Ta", "Ta", "Ta", "Ta", "Ta", "Ta", "Ta", "Sn", "Sn", "Sn", "Sn", "Sn", "Sn", "Sn", "Sn", "Sn", "Sn", "Sn", "Sn", "Ge", "Ge", "Ge", "Ge", "Ge", "Ge", "Ge", "Ge", "Ge", "Ge", "Ge", "Ge", "Ge", "Ge", "Ge", "Ge", "Ge", "Ge", "Ge", "Ge", "Ge", "Ge", "Ge", "Ge", "Ge", "Ge", "Ge", "Ge", "Ge", "Ge", "Ge", "Ge", "Ge", "Ge", "Ge", "Ge", "Ge", "Ge", "Ge", "Ge", "Ge", "Ge", "Ge", "Ge", "Ge", "Ge", "Ge", "Ge", "Ge", "Ge", "Ge", "Ge", "Ge", "Ge", "Ge", "Ge", "Ge", "Ge", "Ge", "Ge", "Ge", "Ge", "Ge", "Ge", "Ge", "Ge", "Ge", "Ge", "Ge", "Ge", "Ge", "Ge", "Ge", "Ge", "Ge", "Ge", "Ge", "Ge", "Ge", "Ge", "Ge", "Ge", "Ge", "Ge", "Ge", "Ge", "Ge", "Ge", "Ge", "Ge", "Ge", "Ge", "Ge", "Ge", "Ge", "Ge", "Ge", "Ge", "Ge", "Ge", "Ge", "Ge", "Ge", "Ge", "Ge", "Ge", "Ge", "Ge", "Ge", "Ge", "Ge", "Ge", "Ge", "Ge", "Ge", "Ge", "Ge", "Ge", "Ge", "Ge", "Ge", "Ge", "Ge", "Ge", "Ge", "Ge", "Ge", "Ge", "Ge", "Ge", "Sn", "Sn", "Sn", "Sn", "Sn", "Sn", "Sn", "Sn", "Sn", "Sn", "Sn", "Sn", "Ta", "Ta", "Ta", "Ta", "Ta", "Ta", "Ta", "Ta", "Sn", "Sn", "Sn", "Sn", "Sn", "Sn", "Sn", "Sn", "Sn", "Sn", "Sn", "Sn", "Sn", "Sn", "Sn", "Sn", "Ta", "Ta", "Ta", "Ta", "Ta", "Ta", "Ta", "Ta", "Sn", "Sn", "Sn", "Sn", "Sn", "Sn", "Sn", "Sn", "Sn", "Sn", "Sn", "Sn"], "cartesian_positions_angstrom": [[-13.26, 3.383, -17.956], [-18.252, 0.505, -17.677], [-8.191, 0.693, -17.514], [-3.206, 3.446, -17.283], [-15.661, 4.706, -16.766], [-18.178, 3.358, -16.713], [-13.316, 0.558, -16.763], [-8.324, 3.478, -16.54], [-3.188, 0.618, -16.516], [-0.611, 1.943, -16.521], [-11.003, 2.125, -16.52], [-5.787, 4.928, -16.394], [-10.623, 5.03, -16.093], [-15.844, 1.818, -16.054], [-0.633, 4.764, -15.871], [-5.771, 2.115, -15.537], [-13.331, 3.72, -15.089], [-17.208, 5.034, -14.444], [-7.725, 5.188, -14.244], [-18.722, 1.757, -14.31], [-9.329, 1.859, -14.234], [-1.996, 1.646, -14.096], [-4.184, 5.197, -14.109], [-12.496, 0.989, -13.931], [-0.121, 4.576, -12.286], [-13.894, 2.839, -12.224], [-5.977, 2.484, -12.251], [-16.12, 4.14, -12.168], [-11.98, 4.458, -12.154], [-9.96, 2.99, -11.951], [-18.295, 2.936, -11.964], [-7.805, 4.13, -11.849], [-1.935, 2.953, -11.822], [-4.125, 4.046, -11.782], [-16.071, -0.009, -10.164], [-14.056, 1.452, -10.11], [-0.029, 5.63, -10.049], [-10.026, 1.432, -10.037], [-18.125, 1.393, -10.05], [-6.003, 1.417, -10.028], [-7.982, 5.694, -9.986], [-12.044, 0.034, -10.035], [-2.001, 1.38, -9.95], [-4.03, 5.669, -9.947], [-16.058, 4.29, -8.077], [-14.072, 2.84, -8.059], [-18.043, 2.828, -8.042], [-10.034, 2.841, -8.023], [-12.05, 4.254, -8.04], [0.008, 4.236, -8.028], [-6.022, 2.844, -8.026], [-2.007, 2.84, -7.992], [-8.033, 4.256, -8.007], [-4.011, 4.235, -7.98], [-14.047, 1.419, -6.02], [-10.033, 1.419, -6.02], [-6.02, 1.419, -6.02], [-2.007, 1.419, -6.02], [-18.06, 1.419, -6.02], [-12.04, 0.0, -6.02], [-8.027, 0.0, -6.02], [-4.013, 0.0, -6.02], [0.0, 0.0, -6.02], [-16.053, 0.0, -6.02], [-12.04, 4.257, -4.013], [-8.027, 4.257, -4.013], [-4.013, 4.257, -4.013], [0.0, 4.257, -4.013], [-16.053, 4.257, -4.013], [-10.033, 2.838, -4.013], [-6.02, 2.838, -4.013], [-2.007, 2.838, -4.013], [-18.06, 2.838, -4.013], [-14.047, 2.838, -4.013], [-10.033, 1.419, -2.007], [-6.02, 1.419, -2.007], [-2.007, 1.419, -2.007], [-18.06, 1.419, -2.007], [-14.047, 1.419, -2.007], [-8.027, 0.0, -2.007], [-4.013, 0.0, -2.007], [0.0, 0.0, -2.007], [-16.053, 0.0, -2.007], [-12.04, 0.0, -2.007], [-8.027, 4.257, 0.0], [-4.013, 4.257, 0.0], [0.0, 4.257, 0.0], [-16.053, 4.257, 0.0], [-12.04, 4.257, 0.0], [-6.02, 2.838, 0.0], [-2.007, 2.838, 0.0], [-18.06, 2.838, 0.0], [-14.047, 2.838, 0.0], [-10.033, 2.838, 0.0], [-6.02, 1.419, 2.007], [-2.007, 1.419, 2.007], [-18.06, 1.419, 2.007], [-14.047, 1.419, 2.007], [-10.033, 1.419, 2.007], [-4.013, 0.0, 2.007], [0.0, 0.0, 2.007], [-16.053, 0.0, 2.007], [-12.04, 0.0, 2.007], [-8.027, 0.0, 2.007], [-4.013, 4.257, 4.013], [0.0, 4.257, 4.013], [-16.053, 4.257, 4.013], [-12.04, 4.257, 4.013], [-8.027, 4.257, 4.013], [-2.007, 2.838, 4.013], [-18.06, 2.838, 4.013], [-14.047, 2.838, 4.013], [-10.033, 2.838, 4.013], [-6.02, 2.838, 4.013], [-2.007, 1.419, 6.02], [-18.06, 1.419, 6.02], [-14.047, 1.419, 6.02], [-10.033, 1.419, 6.02], [-6.02, 1.419, 6.02], [0.0, 0.0, 6.02], [-16.053, 0.0, 6.02], [-12.04, 0.0, 6.02], [-8.027, 0.0, 6.02], [-4.013, 0.0, 6.02], [-12.043, 4.228, 7.972], [-16.068, 4.26, 8.018], [-10.038, 2.839, 7.989], [-8.029, 4.245, 8.048], [-14.061, 2.849, 8.017], [-0.001, 4.249, 8.042], [-18.056, 2.828, 8.037], [-6.01, 2.832, 8.038], [-2.023, 2.838, 8.06], [-4.015, 4.282, 8.07], [-12.086, 5.658, 9.935], [-10.068, 1.393, 9.955], [-16.004, 5.669, 10.024], [-20.057, 0.022, 10.042], [-14.042, 1.42, 10.006], [-6.08, 1.383, 10.033], [-18.043, 1.421, 10.063], [-8.078, 5.661, 10.076], [-1.998, 1.443, 10.106], [-4.017, -0.011, 10.148], [-12.203, 4.087, 11.814], [-10.024, 2.982, 11.816], [-15.831, 4.102, 11.914], [-6.233, 2.936, 11.923], [-17.988, 2.962, 12.002], [-20.001, 4.447, 12.165], [-4.051, 4.119, 12.126], [-13.978, 2.431, 12.248], [-1.837, 2.818, 12.222], [-8.154, 4.52, 12.284], [-0.448, 0.976, 13.969], [-10.12, 1.659, 14.056], [-12.526, 5.516, 14.004], [-17.342, 1.874, 14.32], [-6.612, 1.738, 14.242], [-15.799, 5.166, 14.324], [-5.091, 5.025, 14.392], [-1.246, 3.718, 15.11], [-13.902, 2.136, 15.878], [-8.496, 4.798, 15.46], [-3.767, 1.811, 16.048], [-18.669, 5.029, 16.196], [-13.852, 4.98, 16.49], [-18.995, 2.132, 16.62], [-8.625, 1.948, 16.39], [-11.292, 0.663, 16.522], [-16.373, 3.496, 16.664], [-1.238, 0.572, 16.802], [-6.12, 3.345, 16.616], [-3.579, 4.7, 16.729], [-11.17, 3.521, 16.819], [-16.278, 0.697, 17.679], [-6.237, 0.479, 17.56], [-1.214, 3.39, 17.991], [-12.943, 0.642, 18.966], [-7.98, 3.406, 18.869], [-2.868, 0.538, 19.165], [-18.016, 3.439, 19.14], [-14.641, 3.488, 19.03], [-9.607, 0.548, 18.841], [-4.536, 3.368, 19.095], [-19.603, 0.629, 19.184], [-16.311, 0.61, 20.613], [-11.318, 3.417, 20.783], [-6.232, 0.57, 20.472], [-1.21, 3.43, 20.864], [-13.8, 2.016, 21.416], [-8.8, 4.809, 21.247], [-3.745, 1.98, 21.472], [-18.776, 4.872, 21.594], [-13.804, 4.872, 21.45], [-8.794, 1.955, 21.298], [-3.749, 4.826, 21.521], [-18.77, 2.024, 21.628], [-16.259, 3.456, 22.386], [-11.268, 0.58, 22.284], [-6.301, 3.401, 22.078], [-1.257, 0.584, 22.473], [-14.617, 0.578, 23.912], [-9.559, 3.347, 23.727], [-4.644, 0.598, 23.837], [-19.567, 3.439, 24.038], [-13.008, 3.417, 23.886], [-7.966, 0.503, 23.69], [-2.969, 3.411, 23.928], [-17.958, 0.617, 24.03]]}}, {"contact_face": "(010)", "contact_strains_percent": [6.5, -2.1], "area_angstrom2": 113.9, "formula": "Ge130Sn49Ta23", "electron_barrier_eV": 0.43, "hole_barrier_eV": 0.23, "interface_energy_J_per_m2": 0.88, "k_mesh": [4, 2, 1], "largest_force_eV_per_angstrom": 0.088, "relaxation_settled": true, "thickest_mixed_layer_angstrom": 1.2, "contact_atoms": 72, "contact_atoms_over_3.6_angstrom_from_the_semiconductors": 45, "structure_from_the_learned_potential": {"lattice_angstrom": [[-8.027, 5.676, 0.0], [-4.013, -11.351, 0.0], [-2.9, 5.638, 40.779]], "species": ["Sn", "Sn", "Ge", "Sn", "Sn", "Sn", "Sn", "Sn", "Ta", "Ta", "Sn", "Ta", "Ta", "Sn", "Sn", "Sn", "Ge", "Ge", "Ge", "Ge", "Ge", "Ge", "Ge", "Ge", "Ge", "Ge", "Ge", "Ge", "Ge", "Ge", "Ge", "Ge", "Ge", "Ge", "Ge", "Ge", "Ge", "Ge", "Ge", "Ge", "Ge", "Ge", "Ge", "Ge", "Ge", "Ge", "Ge", "Ge", "Ge", "Ge", "Ge", "Ge", "Ge", "Ge", "Ge", "Ge", "Ge", "Ge", "Ge", "Ge", "Ge", "Ge", "Ge", "Ge", "Ge", "Ge", "Ge", "Ge", "Ge", "Ge", "Ge", "Ge", "Ge", "Ge", "Ge", "Ge", "Ge", "Ge", "Ge", "Ge", "Ge", "Ge", "Ge", "Ge", "Ge", "Ge", "Ge", "Ge", "Ge", "Ge", "Ge", "Ge", "Ge", "Ge", "Ge", "Ge", "Ge", "Ge", "Ge", "Ge", "Ge", "Ge", "Ge", "Ge", "Ge", "Ge", "Ge", "Ge", "Ge", "Ge", "Ge", "Ge", "Ge", "Ge", "Ge", "Ge", "Ge", "Ge", "Ge", "Ge", "Ge", "Ge", "Ge", "Ge", "Ge", "Ge", "Ge", "Ge", "Ge", "Ge", "Ge", "Ge", "Ge", "Ge", "Ge", "Ge", "Ge", "Ge", "Ge", "Ge", "Ge", "Ge", "Ge", "Ge", "Ge", "Sn", "Sn", "Sn", "Ta", "Ta", "Ta", "Sn", "Sn", "Sn", "Sn", "Sn", "Sn", "Sn", "Ta", "Ta", "Ta", "Ta", "Sn", "Sn", "Sn", "Sn", "Sn", "Sn", "Sn", "Sn", "Sn", "Sn", "Sn", "Sn", "Ta", "Ta", "Ta", "Ta", "Sn", "Sn", "Sn", "Sn", "Ta", "Ta", "Ta", "Ta", "Sn", "Sn", "Sn", "Sn", "Sn", "Sn", "Sn", "Sn", "Sn", "Sn", "Sn", "Sn", "Ta", "Ta", "Ta", "Ta"], "cartesian_positions_angstrom": [[-6.328, 3.645, -16.265], [-8.314, -2.127, -16.073], [-6.675, 2.37, -13.852], [-3.297, -2.161, -15.435], [-5.306, -7.847, -15.335], [-5.384, 0.125, -14.455], [-10.79, -4.696, -14.523], [-7.861, -5.264, -14.513], [-2.629, -7.075, -14.399], [-8.625, 4.202, -14.506], [-9.238, 1.198, -14.41], [-5.982, -2.778, -14.418], [-7.998, -8.512, -14.374], [-4.364, -4.981, -14.072], [-2.285, 0.684, -13.842], [-8.081, -1.398, -12.759], [-5.92, 3.079, -11.69], [-4.06, -1.396, -12.21], [-10.232, -3.08, -12.294], [-1.953, -2.764, -12.212], [-7.939, -6.9, -12.146], [-4.109, -7.132, -12.069], [-6.102, -8.552, -12.015], [-5.879, -3.132, -11.934], [-7.956, 4.463, -11.991], [-7.994, -0.072, -10.29], [-6.004, 1.356, -9.984], [-4.051, -0.084, -10.063], [-1.929, -4.244, -10.179], [-2.124, 1.436, -9.986], [-10.058, -4.192, -10.09], [-3.931, -5.715, -10.055], [-8.026, -5.632, -10.039], [-4.077, -11.236, -9.982], [-5.961, -4.334, -9.883], [-8.019, -1.352, -8.121], [-6.048, 2.821, -8.015], [-1.982, -2.88, -8.081], [-3.986, -1.447, -8.026], [-6.038, -8.485, -8.007], [-9.998, -2.812, -8.04], [-3.99, -7.097, -8.024], [-8.062, -7.094, -8.035], [-8.037, 4.274, -8.039], [-6.026, -2.803, -7.986], [-6.02, -4.257, -6.02], [-6.02, 1.419, -6.02], [-2.007, -4.257, -6.02], [-2.007, 1.419, -6.02], [-10.033, -4.257, -6.02], [-4.013, 0.0, -6.02], [-8.027, -5.676, -6.02], [0.0, 0.0, -6.02], [-4.013, -5.676, -6.02], [-8.027, 0.0, -6.02], [-4.013, -1.419, -4.013], [-8.027, -7.095, -4.013], [-8.027, 4.257, -4.013], [-4.013, -7.095, -4.013], [-8.027, -1.419, -4.013], [-6.02, -8.514, -4.013], [-6.02, -2.838, -4.013], [-10.033, -2.838, -4.013], [-2.007, -2.838, -4.013], [-6.02, 2.838, -4.013], [-2.007, 1.419, -2.007], [-6.02, -4.257, -2.007], [-10.033, -4.257, -2.007], [-2.007, -4.257, -2.007], [-6.02, 1.419, -2.007], [-4.013, -5.676, -2.007], [-4.013, 0.0, -2.007], [-8.027, 0.0, -2.007], [0.0, 0.0, -2.007], [-8.027, -5.676, -2.007], [-4.013, -7.095, 0.0], [-4.013, -1.419, 0.0], [-8.027, -1.419, 0.0], [-8.027, 4.257, 0.0], [-8.027, -7.095, 0.0], [-2.007, -2.838, 0.0], [-6.02, -8.514, 0.0], [-6.02, 2.838, 0.0], [-10.033, -2.838, 0.0], [-6.02, -2.838, 0.0], [-2.007, -4.257, 2.007], [-2.007, 1.419, 2.007], [-6.02, 1.419, 2.007], [-10.033, -4.257, 2.007], [-6.02, -4.257, 2.007], [0.0, 0.0, 2.007], [-4.013, -5.676, 2.007], [-8.027, -5.676, 2.007], [-8.027, 0.0, 2.007], [-4.013, 0.0, 2.007], [-8.027, 4.257, 4.013], [-4.013, -7.095, 4.013], [-8.027, -7.095, 4.013], [-8.027, -1.419, 4.013], [-4.013, -1.419, 4.013], [-10.033, -2.838, 4.013], [-2.007, -2.838, 4.013], [-6.02, -2.838, 4.013], [-6.02, 2.838, 4.013], [-6.02, -8.514, 4.013], [-10.033, -4.257, 6.02], [-2.007, -4.257, 6.02], [-6.02, -4.257, 6.02], [-6.02, 1.419, 6.02], [-2.007, 1.419, 6.02], [-8.027, 0.0, 6.02], [0.0, 0.0, 6.02], [-4.013, 0.0, 6.02], [-8.027, -5.676, 6.02], [-4.013, -5.676, 6.02], [-6.031, -2.792, 7.962], [-8.014, 4.244, 7.997], [-3.993, -7.126, 7.99], [-8.096, -7.142, 8.011], [-9.976, -2.796, 8.006], [-6.048, -8.508, 8.022], [-4.009, -1.402, 8.074], [-1.991, -2.858, 8.071], [-8.003, -1.335, 8.123], [-6.061, 2.751, 8.122], [-6.014, -4.402, 9.784], [-3.986, -11.18, 9.85], [-8.11, -5.663, 9.972], [-3.944, -5.703, 9.972], [-2.089, 1.426, 10.029], [-10.017, -4.085, 10.088], [-1.897, -4.302, 10.096], [-4.11, -0.007, 10.134], [-6.087, 1.473, 10.303], [-7.969, -0.151, 10.365], [-5.992, -3.158, 11.789], [-7.926, 4.503, 11.821], [-6.085, -8.444, 12.006], [-4.067, -7.033, 12.028], [-1.933, -2.787, 12.071], [-8.058, -6.872, 12.104], [-4.091, -1.508, 12.144], [-10.155, -2.874, 12.285], [-6.062, 2.882, 12.478], [-8.094, -1.419, 12.733], [-2.14, 0.596, 13.778], [-4.174, -5.016, 13.869], [-9.131, 1.074, 14.114], [-5.951, -2.664, 14.195], [-8.481, 4.083, 14.215], [-7.849, -8.599, 14.181], [-5.306, 0.242, 14.272], [-10.735, -4.653, 14.323], [-7.8, -5.249, 14.334], [-3.19, -2.142, 15.184], [-5.151, -7.785, 15.172], [-6.194, 3.502, 15.847], [-8.243, -2.145, 15.928], [-7.551, -7.143, 16.607], [-8.908, 2.696, 16.649], [-10.891, -2.888, 16.667], [-5.511, -1.43, 16.692], [-5.727, -4.48, 16.674], [-0.73, 0.097, 16.72], [-2.649, -5.588, 16.723], [-3.606, 1.17, 16.752], [-7.178, 0.671, 17.443], [-9.232, -5.04, 17.458], [-3.198, -2.21, 18.311], [-5.219, -7.843, 18.291], [-6.73, -2.613, 19.081], [-4.727, 3.064, 19.055], [-7.704, 3.933, 19.076], [-9.695, -1.764, 19.123], [-4.885, -0.072, 19.082], [-6.91, -5.733, 19.059], [-9.507, 1.386, 19.091], [-11.529, -4.276, 19.031], [-4.192, -5.025, 19.822], [-2.184, 0.663, 19.856], [-7.201, 0.649, 20.712], [-9.218, -5.02, 20.688], [-6.508, -4.292, 21.484], [-4.498, 1.38, 21.469], [-9.911, -0.068, 21.487], [-11.928, -5.718, 21.468], [-4.682, -1.749, 21.483], [-6.707, -7.408, 21.443], [-1.713, -2.619, 21.479], [-3.698, -8.283, 21.477], [-8.205, -2.175, 22.292], [-6.218, 3.5, 22.202], [-4.159, -4.962, 23.086], [-2.195, 0.66, 23.17], [-7.773, -5.482, 23.832], [-5.765, 0.14, 23.791], [-8.689, 1.174, 23.834], [-10.664, -4.494, 23.824], [-5.868, -2.886, 23.943], [-7.926, -8.605, 23.837], [-10.539, -1.457, 23.956], [-8.526, 4.246, 23.859]]}, "structure_relaxed_in_r2scan": {"lattice_angstrom": [[-8.027, 5.676, 0.0], [-4.013, -11.351, 0.0], [-2.876, 5.576, 40.799]], "species": ["Sn", "Sn", "Ge", "Sn", "Sn", "Sn", "Sn", "Sn", "Ta", "Ta", "Sn", "Ta", "Ta", "Sn", "Sn", "Sn", "Ge", "Ge", "Ge", "Ge", "Ge", "Ge", "Ge", "Ge", "Ge", "Ge", "Ge", "Ge", "Ge", "Ge", "Ge", "Ge", "Ge", "Ge", "Ge", "Ge", "Ge", "Ge", "Ge", "Ge", "Ge", "Ge", "Ge", "Ge", "Ge", "Ge", "Ge", "Ge", "Ge", "Ge", "Ge", "Ge", "Ge", "Ge", "Ge", "Ge", "Ge", "Ge", "Ge", "Ge", "Ge", "Ge", "Ge", "Ge", "Ge", "Ge", "Ge", "Ge", "Ge", "Ge", "Ge", "Ge", "Ge", "Ge", "Ge", "Ge", "Ge", "Ge", "Ge", "Ge", "Ge", "Ge", "Ge", "Ge", "Ge", "Ge", "Ge", "Ge", "Ge", "Ge", "Ge", "Ge", "Ge", "Ge", "Ge", "Ge", "Ge", "Ge", "Ge", "Ge", "Ge", "Ge", "Ge", "Ge", "Ge", "Ge", "Ge", "Ge", "Ge", "Ge", "Ge", "Ge", "Ge", "Ge", "Ge", "Ge", "Ge", "Ge", "Ge", "Ge", "Ge", "Ge", "Ge", "Ge", "Ge", "Ge", "Ge", "Ge", "Ge", "Ge", "Ge", "Ge", "Ge", "Ge", "Ge", "Ge", "Ge", "Ge", "Ge", "Ge", "Ge", "Ge", "Ge", "Ge", "Ge", "Sn", "Sn", "Sn", "Ta", "Ta", "Ta", "Sn", "Sn", "Sn", "Sn", "Sn", "Sn", "Sn", "Ta", "Ta", "Ta", "Ta", "Sn", "Sn", "Sn", "Sn", "Sn", "Sn", "Sn", "Sn", "Sn", "Sn", "Sn", "Sn", "Ta", "Ta", "Ta", "Ta", "Sn", "Sn", "Sn", "Sn", "Ta", "Ta", "Ta", "Ta", "Sn", "Sn", "Sn", "Sn", "Sn", "Sn", "Sn", "Sn", "Sn", "Sn", "Sn", "Sn", "Ta", "Ta", "Ta", "Ta"], "cartesian_positions_angstrom": [[-6.349, 3.711, -16.231], [-8.306, -2.06, -16.051], [-6.724, 2.421, -13.818], [-3.317, -2.106, -15.397], [-5.326, -7.778, -15.325], [-5.401, 0.189, -14.458], [-10.772, -4.596, -14.453], [-7.903, -5.21, -14.507], [-2.632, -7.023, -14.379], [-8.671, 4.252, -14.48], [-9.198, 1.214, -14.45], [-5.965, -2.716, -14.353], [-8.014, -8.429, -14.3], [-4.408, -4.981, -13.967], [-2.232, 0.82, -13.868], [-8.092, -1.415, -12.639], [-5.888, 3.103, -11.676], [-4.114, -1.523, -12.214], [-10.242, -3.058, -12.201], [-1.949, -2.761, -12.196], [-7.904, -6.86, -12.097], [-4.087, -7.114, -12.016], [-6.08, -8.539, -11.974], [-5.976, -3.153, -11.864], [-7.939, 4.473, -11.99], [-7.987, -0.059, -10.239], [-5.98, 1.356, -9.998], [-4.051, -0.112, -10.107], [-1.919, -4.236, -10.164], [-2.123, 1.42, -9.979], [-10.074, -4.222, -10.03], [-3.923, -5.706, -10.026], [-8.034, -5.628, -9.982], [-4.086, -11.263, -9.965], [-5.965, -4.36, -9.826], [-8.017, -1.366, -8.097], [-6.042, 2.809, -8.016], [-1.987, -2.878, -8.074], [-3.983, -1.443, -8.04], [-6.041, -8.5, -8.002], [-10.003, -2.807, -8.02], [-3.997, -7.103, -8.013], [-8.063, -7.116, -8.016], [-8.038, 4.252, -8.026], [-6.016, -2.792, -7.97], [-6.02, -4.257, -6.02], [-6.02, 1.419, -6.02], [-2.007, -4.257, -6.02], [-2.007, 1.419, -6.02], [-10.033, -4.257, -6.02], [-4.013, 0.0, -6.02], [-8.027, -5.676, -6.02], [0.0, 0.0, -6.02], [-4.013, -5.676, -6.02], [-8.027, 0.0, -6.02], [-4.013, -1.419, -4.013], [-8.027, -7.095, -4.013], [-8.027, 4.257, -4.013], [-4.013, -7.095, -4.013], [-8.027, -1.419, -4.013], [-6.02, -8.514, -4.013], [-6.02, -2.838, -4.013], [-10.033, -2.838, -4.013], [-2.007, -2.838, -4.013], [-6.02, 2.838, -4.013], [-2.007, 1.419, -2.007], [-6.02, -4.257, -2.007], [-10.033, -4.257, -2.007], [-2.007, -4.257, -2.007], [-6.02, 1.419, -2.007], [-4.013, -5.676, -2.007], [-4.013, 0.0, -2.007], [-8.027, 0.0, -2.007], [0.0, 0.0, -2.007], [-8.027, -5.676, -2.007], [-4.013, -7.095, 0.0], [-4.013, -1.419, 0.0], [-8.027, -1.419, 0.0], [-8.027, 4.257, 0.0], [-8.027, -7.095, 0.0], [-2.007, -2.838, 0.0], [-6.02, -8.514, 0.0], [-6.02, 2.838, 0.0], [-10.033, -2.838, 0.0], [-6.02, -2.838, 0.0], [-2.007, -4.257, 2.007], [-2.007, 1.419, 2.007], [-6.02, 1.419, 2.007], [-10.033, -4.257, 2.007], [-6.02, -4.257, 2.007], [0.0, 0.0, 2.007], [-4.013, -5.676, 2.007], [-8.027, -5.676, 2.007], [-8.027, 0.0, 2.007], [-4.013, 0.0, 2.007], [-8.027, 4.257, 4.013], [-4.013, -7.095, 4.013], [-8.027, -7.095, 4.013], [-8.027, -1.419, 4.013], [-4.013, -1.419, 4.013], [-10.033, -2.838, 4.013], [-2.007, -2.838, 4.013], [-6.02, -2.838, 4.013], [-6.02, 2.838, 4.013], [-6.02, -8.514, 4.013], [-10.033, -4.257, 6.02], [-2.007, -4.257, 6.02], [-6.02, -4.257, 6.02], [-6.02, 1.419, 6.02], [-2.007, 1.419, 6.02], [-8.027, 0.0, 6.02], [0.0, 0.0, 6.02], [-4.013, 0.0, 6.02], [-8.027, -5.676, 6.02], [-4.013, -5.676, 6.02], [-6.031, -2.775, 7.951], [-8.021, 4.238, 7.989], [-3.991, -7.116, 7.999], [-8.102, -7.141, 7.998], [-9.981, -2.79, 7.986], [-6.051, -8.496, 8.012], [-4.012, -1.39, 8.081], [-2.003, -2.849, 8.064], [-8.012, -1.34, 8.107], [-6.062, 2.76, 8.107], [-6.028, -4.415, 9.741], [-4.0, -11.158, 9.813], [-8.128, -5.656, 9.942], [-3.942, -5.677, 9.983], [-2.104, 1.428, 10.007], [-10.025, -4.067, 10.059], [-1.896, -4.262, 10.103], [-4.125, -0.012, 10.158], [-6.101, 1.485, 10.276], [-7.988, -0.131, 10.326], [-6.041, -3.24, 11.774], [-7.842, 4.648, 11.843], [-6.151, -8.464, 11.968], [-4.128, -7.028, 12.024], [-1.964, -2.777, 12.099], [-8.121, -6.916, 12.047], [-4.154, -1.577, 12.124], [-10.178, -2.834, 12.235], [-6.092, 2.868, 12.458], [-8.105, -1.376, 12.654], [-2.101, 0.639, 13.763], [-4.188, -4.948, 13.789], [-9.095, 1.062, 14.084], [-5.939, -2.59, 14.133], [-8.498, 4.054, 14.147], [-7.842, -8.61, 14.208], [-5.304, 0.263, 14.308], [-10.624, -4.62, 14.252], [-7.823, -5.34, 14.284], [-3.193, -2.15, 15.18], [-5.147, -7.91, 15.178], [-6.203, 3.489, 15.819], [-8.234, -2.186, 15.902], [-7.533, -7.156, 16.599], [-8.892, 2.702, 16.623], [-10.864, -2.915, 16.654], [-5.514, -1.478, 16.685], [-5.661, -4.517, 16.608], [-0.705, 0.091, 16.672], [-2.623, -5.624, 16.701], [-3.601, 1.154, 16.806], [-7.168, 0.643, 17.418], [-9.212, -5.058, 17.472], [-3.173, -2.22, 18.321], [-5.207, -7.87, 18.277], [-6.728, -2.649, 19.096], [-4.751, 3.033, 19.039], [-7.67, 3.92, 19.056], [-9.642, -1.771, 19.118], [-4.89, -0.088, 19.1], [-6.868, -5.738, 19.062], [-9.481, 1.353, 19.082], [-11.516, -4.3, 19.04], [-4.169, -5.046, 19.796], [-2.187, 0.632, 19.847], [-7.198, 0.659, 20.756], [-9.212, -5.01, 20.723], [-6.495, -4.307, 21.512], [-4.486, 1.369, 21.494], [-9.91, -0.083, 21.517], [-11.942, -5.74, 21.489], [-4.655, -1.75, 21.531], [-6.68, -7.415, 21.448], [-1.716, -2.65, 21.501], [-3.726, -8.304, 21.483], [-8.197, -2.189, 22.318], [-6.203, 3.508, 22.22], [-4.141, -4.954, 23.125], [-2.174, 0.68, 23.221], [-7.8, -5.476, 23.852], [-5.761, 0.146, 23.802], [-8.663, 1.147, 23.879], [-10.668, -4.526, 23.818], [-5.848, -2.877, 23.996], [-7.904, -8.568, 23.876], [-10.543, -1.477, 24.004], [-8.513, 4.227, 23.926]]}}], "notes_on_the_results": {"notes": ["at hole barriers under 0.02 eV the Fermi level is inside r²SCAN's own valence band, whose holes may hold the barrier up"]}, "run_times": ["structure search with the learned potential PET-MAD, 4 runs (194 to 210 atoms): 815 to 1,044 s each on 16 vCPUs (AMD EPYC).", "r²SCAN relaxation in our DFT code, 3 runs (202 to 210 atoms): 416 to 510 s each on 60 vCPUs (AMD EPYC, Intel Xeon).", "r²SCAN single point in our DFT code (210 atoms): 988 s on 60 vCPUs (AMD EPYC).", "r²SCAN single point in our DFT code, 2 runs (202 to 210 atoms): 154 to 226 s each on 60 vCPUs (AMD EPYC)."]}